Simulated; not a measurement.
{"formula": "VWO4", "space_group": "I4_1md", "property": "dielectric response", "method": {"name": "r²SCAN+U (U = 1 eV on V and 3 eV on W) finite displacements for the vibrations and the Born charges, by forces and Berry phases, and HSE06 perturbation theory for the electronic permittivity, at 0 K, in its magnetic order", "program": "dft", "known_error": "In our tests of this method on magnetic insulators in which HSE06 gave a value, most of them with a U, the electronic permittivity was typically 5% from the measured one (12 crystals, whose mean errors reached 10%), and the static one typically 7% (15, many measured at room temperature, whose mean errors reached 21%), but no tested crystal had a moment on a 4d or 5d metal."}, "notes": ["Perturbation theory here doesn't take r²SCAN with spin, so the electronic permittivity is HSE06's, on the same structure.", "The indices and the reflectance, at normal incidence, hold well below the gap and above the vibrations, and the polarisability is by Clausius and Mossotti's relation. A single permittivity is a mean over directions, and the single index and the reflectance follow from the mean electronic permittivity. The principal indices are listed lowest first, and the birefringence is their spread.", "Tensors have x along a and y in the plane of a and b, and a Born tensor is that of the atom at its site's listed position, with a row for each direction of the field. An element's sites are numbered in the structure's order.", "The listed frequencies are harmonic, at Γ and transverse, with each degenerate set given once, and a negative one is imaginary. Stability away from Γ wasn't calculated.", "The values leave out spin–orbit coupling.", "The remaining notes are on the crystal's structure and ground state.", "The gap in r²SCAN+U may be too narrow, but a U on Mo or W can also open a gap in a crystal that is really a metal.", "The magnetic orders were compared without spin–orbit coupling, which is strong on W, and can change which is lowest.", "r²SCAN+U can choose the wrong magnetic order, or give one to a crystal that really has none."], "caution": "Some of these results are doubtful; see the notes after them.", "values": {"static_permittivity": null, "electronic_permittivity": 6.03, "ionic_permittivity": null, "refractive_index": 2.46, "principal_refractive_indices": [2.403, 2.482, 2.482], "birefringence": 0.079, "reflectance_below_the_gap": 0.177, "electronic_polarisability_Å3_per_formula_unit": 9.8, "static_permittivity_tensor": null, "electronic_permittivity_tensor": [[6.16, 0, 0], [0, 6.16, 0], [0, 0, 5.77]], "born_charges_e": [{"site": "V", "mean": 3.44, "tensor": [[4.24, 0, 0], [0, 2.46, 0], [0, 0, 3.63]]}, {"site": "W", "mean": 7.65, "tensor": [[9.89, 0, 0], [0, 6.71, 0], [0, 0, 6.36]]}, {"site": "O1", "mean": -3.28, "tensor": [[-1.14, 0, 0], [0, -6.08, -0.36], [0, -0.13, -2.61]]}, {"site": "O2", "mean": -2.27, "tensor": [[-1.2, 0, 0], [0, -3.23, 1.84], [0, 0.42, -2.38]]}], "infrared_active_frequencies_cm-1": [-103, 142, 217, 257, 268, 284, 339, 374, 454, 524, 539, 587, 632, 743], "permittivity_that_each_adds": null, "other_optical_frequencies_cm-1": [144, 158, 274, 281, 372, 400, 447, 560, 662, 836], "highest_polar_longitudinal_frequency_cm-1": 811}, "structure": {"cell": {"a": 6.457, "c": 6.288}, "sites": [["V", "4a", 0, 0, 0], ["W", "4a", 0, 0, 0.4857], ["O", "8b", 0, 0.2037, 0.7487], ["O", "8b", 0, 0.194, 0.2487]], "relaxed_in": "r²SCAN+U (U = 1 eV on V and 3 eV on W)", "starting_structure": "a calculated one from the Alexandria database"}, "ground_state": {"method": "r²SCAN+U", "program": "dft", "energy_above_hull_meV_per_atom": 22, "magnetic_order": "ferromagnetic"}, "notes_on_the_results": {"notes": ["The static permittivity is too unsure to count as a result. A vibration at Γ is imaginary, at 103i cm⁻¹, so in r²SCAN+U the crystal would distort, unless zero-point motion or heat holds it. The ions' response holds only at a minimum. Moving the atoms along the vibration at 103i cm⁻¹ would lower the space group to Cc or Cm, or further, depending on how its components are combined. From the electrons and the real vibrations alone, the static permittivity would be 19.1 in the plane of a and b and 20.1 along c, with a mean of 19.4. That leaves out a polar vibration that came out imaginary or at zero, so a real crystal's value may be far higher for a field along that vibration's dipole.", "The lowest optical vibration's kinetic energy is 74% O, 14% W and 12% V, and the highest one's 100% O.", "By site, the lowest vibration's kinetic energy is 42% O1, 32% O2, 14% W and 12% V.", "Where the gap without exact exchange is narrow or closed, as it is here, HSE06's electronic permittivity can be far off.", "For comparison, the crystal was relaxed again and calculated wholly in PBEsol, with a U of 2.4 eV on V and 6.2 eV on W. Its volume there is 0.3% smaller. Its gap on the k-mesh is then 0.61 eV. That gives a mean electronic permittivity of 8.54 and a static one of 29.7, with the lowest vibration at 143 cm⁻¹. That relaxation, and any run in PBEsol with phonons or Berry phases, count in this record's times, but not in its values.", "The remaining notes are on the crystal's structure and ground state.", "The crystal lies 22 meV per atom above another structure of this formula, one built by analogy with a form of CrWO₄, in space group Cmmm.", "The gap depends on the magnetic order: on the k-points of the final runs in r²SCAN+U, an order with opposed spins at +3.9 meV per V or W atom has a gap about 0.5 eV wider than the given order's."]}, "run_times": {"this_property": ["r²SCAN+U finite-difference Γ-point phonons with their ground state (12 atoms, 256 k-points, spin-polarised): 5.0 min on 16 vCPUs (AMD EPYC).", "r²SCAN+U single point with Berry-phase polarisation (12 atoms, 7×7×7 k-mesh, spin-polarised): 25 s on 4 vCPUs (AMD EPYC).", "r²SCAN+U single point with Berry-phase polarisation, 14 runs (12 atoms, 7×7×7 k-mesh, spin-polarised): 10 s to 1.8 min each on 16 vCPUs, summing to 8.3 min.", "HSE06 single point (12 atoms, 4×4×4 k-mesh, spin-polarised): 67 s on 16 vCPUs (AMD EPYC).", "HSE06 DFPT permittivity and Born charges with their ground state (12 atoms, 4×4×4 k-mesh, 4×4×4 k-mesh for the field's response in a reduced basis, 8×8×8 k-mesh for the sum of the electric susceptibility, 3×3×3 k-mesh for the exact exchange in that response, spin-polarised): 18 min on 32 vCPUs (AMD EPYC).", "PBEsol+U single point, 6 runs (12 atoms, spin-polarised): from 6 s (45 k-points, light settings) to 22 s (360 k-points) on 4 vCPUs (AMD EPYC), summing to 73 s.", "PBEsol+U search for the lowest filling of the orbitals, 2 runs (12 atoms, 3×3×3 k-mesh, spin-polarised, light settings): 5 to 55 s each on 4 vCPUs (AMD EPYC).", "PBEsol+U relaxation (12 atoms, 192 k-points, spin-polarised, 6 steps): 28 s on 4 vCPUs (AMD EPYC).", "PBEsol+U single point with band energies (12 atoms, 7×7×7 k-mesh, bands at 97 k-points, spin-polarised): 17 s on 16 vCPUs (AMD EPYC).", "PBEsol+U single point with band energies (12 atoms, 7×7×7 k-mesh, bands at 5 k-points, spin-polarised): 18 s on 4 vCPUs (AMD EPYC).", "PBEsol+U DFPT Γ-point phonons, permittivity and Born charges with their ground state (12 atoms, 7×7×7 k-mesh, further k-points of its own for the field's response, spin-polarised): 2.8 min on 16 vCPUs (AMD EPYC).", "Together these used 14 vCPU-hours."]}}